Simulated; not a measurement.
{"formula": "CoNi7", "space_group": "Fm-3m", "property": "a calculation that gave no result", "of": {"calculation": "the vibrations' shifts with pressure"}, "method": {"name": "the vibrations' shifts with pressure, for the crystal as relaxed in r²SCAN", "program": "dft"}, "notes": ["The remaining notes are on the crystal's structure and ground state.", "r²SCAN puts the magnetic metals Cr, Fe and Co too low in energy beside many of their compounds, so one that has been made can seem unstable, most of all where that element is among its competing phases.", "r²SCAN can give a metal moments that are too large, or that the real one lacks, and can choose the wrong order."], "structure": {"cell": {"a": 6.967}, "sites": [["Co", "4a", 0, 0, 0], ["Ni", "4b", 0.5, 0.5, 0.5], ["Ni", "24d", 0, 0.25, 0.25]], "relaxed_in": "r²SCAN", "starting_structure": "a calculated one from the Alexandria database"}, "ground_state": {"method": "r²SCAN", "program": "dft", "energy_above_hull_meV_per_atom": 11, "magnetic_order": "ferromagnetic"}, "notes_on_the_results": {"notes": ["The force constants of the relaxed, squeezed and stretched cells couldn't all be had. The electrons, or their response, did not reach self-consistency."]}, "run_times": {"this_calculation": ["r²SCAN relaxation in a fixed cell, 3 runs (8 atoms, 1,024 k-points, spin-polarised, 1 step): 8 to 11 s each on 16 vCPUs (AMD EPYC), summing to 29 s.", "r²SCAN finite-difference Γ-point phonons with their ground state, with its SCF unconverged, 2 runs (8 atoms, 1,024 k-points, spin-polarised): 49 to 77 s each on 16 vCPUs.", "Together these used 41 vCPU-minutes."]}}